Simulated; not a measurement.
{"formula": "SrCuBiAs", "space_group": "P4/nmm", "property": "orbital make-up of the electronic states", "method": {"name": "r²SCAN+rVV10, with Löwdin's projections of the states", "program": "our DFT code", "known_error": "In our tests on 61 crystals, our DFT code and VASP agreed within 0.05 eV on a centre and 1 point on a share nine times in ten, but another choice of orbitals often changes a share by 10 to 60% of itself, and typically moves a centre by 0.1 eV, or by 0.3 for an early metal's d and 0.7 for a metal's p."}, "notes": ["Our DFT code projects the states on free atoms' orbitals, made orthogonal by Löwdin's method, and our own script averages over energy, so counts and shares are approximate.", "A shell's centre is the mean energy of the middle 80% of its filled states, over all its element's atoms, and its marks are the means around their 10% and 90% points. Its count includes its share of the bonds, so a formally empty shell has one too.", "Energies are from the Fermi level, and states are counted down to −12 eV, or −17 for Bi 6s, Bi 6p, As 4s and As 4p. A shell may have gaps between its marks, so its centre is a mean and needn't be a level. Weight in a distant band can pull a mark far out, and the centre too.", "Densities of states are of both spins, and are converged to about 5%, except beside narrow peaks and in dips. Those at the Fermi level are averaged over about 0.1 eV, so beside a steep edge they take in its tail.", "The rest of the states lies in shells that aren't named, such as most elements' outer s, or in no orbital, as between the atoms. Most metals' empty p shells aren't projected on, so their neighbours' counts and shares take in part of that weight.", "The empty d shell of Sr is projected on for the shares, and not for the counts.", "The d shell of Sr is wide enough to take in part of the neighbours' states, so its weight at the Fermi level can be too high.", "These states are calculated without spin–orbit coupling, which would split Bi 6p."], "values": {"filled_shells": {"Cu 3d": {"electrons_per_atom": 9.7, "centre_eV": -2.99, "lower_mark_eV": -4.0, "upper_mark_eV": -1.7}, "Bi 6s": {"electrons_per_atom": 1.8, "centre_eV": -10.77, "lower_mark_eV": -12.8, "upper_mark_eV": -6.2}, "Bi 6p": {"electrons_per_atom": 3.6, "centre_eV": -2.39, "lower_mark_eV": null, "upper_mark_eV": -0.6}, "As 4s": {"electrons_per_atom": 1.8, "centre_eV": -10.92, "lower_mark_eV": -11.6, "upper_mark_eV": -6.9}, "As 4p": {"electrons_per_atom": 4.4, "centre_eV": -2.77, "lower_mark_eV": -4.9, "upper_mark_eV": -0.5}}, "states_at_the_fermi_level_per_eV_per_atom": 0.5, "mean_states_per_eV_per_atom_in_ranges_from_the_fermi_level": {"−1.5 to 0 eV": 0.6, "−0.3 to 0 eV": 0.47, "0 to 0.3 eV": 0.39, "0 to 1.5 eV": 0.23}, "shares_at_the_fermi_level_percent": {"As 4p": 38, "Bi 6p": 25, "Sr 4d": 15, "Cu 3d": 15, "Bi 6s": 2, "As 4s": 1, "the rest": 4}, "states_at_the_fermi_level_per_eV_per_atom_of_its_element": {"Sr 4d": 0.3, "Cu 3d": 0.29, "Bi 6s": 0.04, "Bi 6p": 0.5, "As 4s": 0.019, "As 4p": 0.76}}, "structure": {"origin_choice": 2, "cell": {"a": 4.325, "c": 10.639}, "sites": [["Sr", "2c", 0.25, 0.25, 0.226], ["Cu", "2a", 0.75, 0.25, 0], ["Bi", "2b", 0.75, 0.25, 0.5], ["As", "2c", 0.25, 0.25, 0.8816]], "relaxed_in": "r²SCAN+rVV10", "starting_structure": "a calculated one from the Alexandria database"}, "ground_state": {"method": "r²SCAN+rVV10", "program": "our DFT code", "energy_above_hull_meV_per_atom": 94, "magnetic_order": "none"}, "notes_on_the_results": {"notes": ["Part of Bi 6p lies far down, among the s bands, which pull its lower mark down to −6.6 eV, so that isn't given as a value.", "Within 1.5 eV of the Fermi level the density of states, per eV and atom and averaged over about 0.1 eV, is highest (0.71) at −0.90 eV. Within 1.5 eV of the Fermi level it is lowest (0.11) at +1.15 eV."]}, "run_times": {"this_property": ["Our DFT code, r²SCAN+rVV10 single point with density of states, 2 runs (8 atoms, 256 k-points, 1,575-point k-mesh for the density of states): 11 to 13 s each on 16 vCPUs (AMD EPYC).", "Of these, the runs added for the analysis of the shells (methods run: r²SCAN+rVV10) used 2.9 vCPU-minutes.", "Of these, the runs added for the analysis of the Fermi level (methods run: r²SCAN+rVV10) used 3.5 vCPU-minutes.", "A calculation may also rest on runs that weren't added for it."]}}